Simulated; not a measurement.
{"material": "amorphous SiO₂/largely crystalline HfO₂ with an oxide layer of 75% Nb and 25% B", "family": "dipole layers between amorphous silica and largely crystalline hafnia", "design": {"dopant": "Nb", "codopant": "B", "share": 25}, "added_cations_1e14_per_cm2": {"B": 1.81, "Nb": 5.44}, "method": "Learned potentials made this structure. NEP89 quenched the two films, and PET-MAD relaxed them, and then, with every mass set to 25 u, melted the middle of the stack at 5000 K, held it at 3200 K for 4.5 ps, cooled it to 1400 K in 9 ps and then to 100 K, and relaxed it. r²SCAN at 500 eV (PAW, Γ point, dipole correction) then relaxed it for up to 12 steps, towards 0.12 eV/Å. Atoms tagged 0 stayed where the potentials put them, and those tagged 2 moved as one body. The undoped stacks' and crystalline oxides' values were calculated beforehand in the DFT code, with the same PAW files. A threshold shift is the vacuum step of a blank, which is the same stack with a layer of HfO₂, less this stack's.", "check_against_measurements": "This method missed its check: for six elements, differences between mean shifts were 0.32 V off, where 0.25 was allowed and predicting no change gives 0.44. That supports a large change's direction, and not its size. The other quantities are unchecked. No measured shift was compared for B. No measured shift was compared for Nb.", "limits": "There is no silicon channel, gate metal or fixed charge, and the layer was put at the interface by hand. The potentials have no explicit long-range electrostatics. PET-MAD's energies favour large dipoles more than r²SCAN's do, so it probably exaggerates differences between layers. The slab's free faces can set its gap. The melt's height is fixed by an assumed volume for each oxide, which the added thickness mostly repeats.", "note": "This is one small glass. Its step scatters from glass to glass by 0.6 to 1.2 V, depending on the layer, so only the mean of many is a prediction. A state's shares are as the DFT code divides it among the atoms, and another division would give other shares.", "zero_of_the_shifts": "The blank only adds HfO₂ to HfO₂, which should shift nothing, yet its vacuum step lies 0.26 ± 0.05 V from that of the stack with no layer, for an unknown cause. So the zero of these shifts is unsure by about that much, and those from the blank were mostly more negative than the measured ones. This layer's mean shift is negative from the blank and positive from the stack with no layer, so the calculation doesn't show which way it moves a threshold.", "threshold_shift_of_all_cells_V": {"mean": -0.247, "standard_error": 0.063, "cells": 122, "mean_from_the_stack_with_no_layer": 0.011}, "r2SCAN": {"vacuum_step_hafnia_less_silica_eV": -1.615, "slab_gap_eV": 3.336, "highest_filled_state_shares": {"Si": 0.0, "O": 0.93, "Hf": 0.07, "Nb": 0.0, "B": 0.0}, "lowest_empty_state_shares": {"Si": 0.01, "O": 0.31, "Hf": 0.03, "Nb": 0.65, "B": 0.0}, "threshold_shift_V": 0.135, "largest_force_left_eV_per_angstrom": 0.098, "dopants": {"B": {"effective_coordination_number": 2.98, "oxygen_bond_angstrom": 1.368, "share_of_its_oxygens_on_Si": 0.17, "share_of_its_oxygens_on_Hf": 0.67}, "Nb": {"effective_coordination_number": 4.4, "oxygen_bond_angstrom": 1.892, "share_of_its_oxygens_on_Si": 0.33, "share_of_its_oxygens_on_Hf": 0.38}}, "Si_O_Si_bridges": 43, "oxygens_on_one_Si": 10, "O_O_bonds": 0}, "structure_from_the_learned_potentials": {"cell_angstrom": [10.5, 10.5, 29.0], "elements": "Si O Si O O O O O O Si O O Si O O O Si O O O Si O O O Si O O O O O Si O Si Si Si Si Si Si O O O O O Si Si O O O Si O O Si O Si Si O O Si O Si O O O O Si O O O O O Si O O Hf O O O O O O O O Hf Hf O Hf O O Hf O O O O O O O O O Hf Hf Hf Hf Hf Hf Hf O Hf O O O O O Hf Hf Hf Hf O O O Hf O O O Hf O O O Hf O O O O O Hf Hf O O O O Hf O Hf O O O O Nb O O B Nb O O O O O O Nb O Nb O O Nb B O O O O O Nb", "tags": "00101001100001000111111100000101000011100011011011010110011001000110111021122122111211212121211222121211122111121121221122221122221212211212122111111111111111111111111111", "positions_angstrom": [[4.132, 8.754, 5.706], [2.688, 8.373, 5.004], [10.159, 8.905, 12.273], [7.721, 10.191, 6.068], [6.791, 6.276, 11.701], [3.812, 10.216, 6.314], [1.936, 1.716, 5.825], [3.638, 3.413, 9.518], [3.432, 9.138, 11.749], [5.612, 3.394, 6.418], [0.353, 2.418, 7.914], [10.269, 0.332, 6.421], [8.254, 7.881, 8.242], [9.522, 2.733, 10.093], [8.756, 3.938, 7.677], [3.432, 5.638, 8.124], [9.342, 2.672, 8.508], [1.697, 1.719, 10.395], [0.115, 4.736, 14.939], [5.341, 4.166, 11.066], [4.285, 8.048, 10.899], [5.866, 5.668, 9.206], [8.528, 3.359, 12.474], [1.693, 6.22, 9.997], [0.407, 1.832, 6.376], [3.043, 1.366, 8.094], [9.001, 9.326, 8.224], [4.945, 4.82, 5.995], [0.233, 7.231, 5.326], [0.157, 7.62, 11.442], [9.237, 6.753, 5.764], [3.573, 7.911, 9.45], [8.638, 3.799, 6.05], [2.546, 6.866, 8.749], [3.883, 5.871, 6.57], [1.753, 7.31, 5.852], [0.878, 6.178, 11.43], [5.408, 5.487, 12.034], [4.128, 0.931, 10.478], [9.83, 2.774, 5.549], [2.514, 5.866, 5.674], [5.71, 3.415, 8.022], [0.351, 2.242, 12.617], [1.26, 1.15, 11.858], [7.04, 8.724, 5.848], [2.982, 5.046, 17.126], [0.401, 10.264, 11.763], [8.46, 1.379, 8.03], [5.091, 4.172, 9.391], [8.551, 9.088, 12.125], [4.424, 7.41, 6.594], [7.169, 6.012, 10.151], [5.634, 8.903, 5.044], [1.543, 5.354, 14.44], [9.133, 3.94, 11.093], [9.16, 6.843, 7.387], [8.917, 5.226, 5.337], [3.118, 1.88, 9.613], [7.99, 7.313, 9.691], [3.354, 1.25, 6.526], [6.888, 8.104, 7.37], [10.352, 4.951, 11.346], [7.098, 3.296, 5.753], [4.581, 2.198, 6.014], [8.854, 0.055, 7.18], [2.657, 0.899, 12.686], [7.711, 0.765, 13.558], [1.863, 7.658, 7.471], [8.072, 4.702, 10.157], [5.776, 8.71, 10.795], [3.909, 0.193, 11.922], [8.114, 7.74, 5.102], [9.07, 1.574, 23.941], [6.835, 1.942, 18.58], [0.002, 5.12, 19.936], [6.261, 1.572, 23.992], [9.071, 5.076, 23.939], [7.611, 10.326, 18.566], [1.331, 3.323, 22.18], [3.826, 8.573, 23.942], [3.211, 5.05, 20.238], [3.37, 1.45, 15.921], [3.705, 10.098, 16.428], [10.365, 10.321, 23.568], [0.066, 10.492, 18.123], [9.24, 6.658, 19.969], [3.821, 1.579, 23.937], [5.241, 1.316, 19.77], [7.698, 1.574, 22.469], [8.49, 3.222, 18.09], [3.862, 6.822, 21.983], [5.137, 3.73, 16.047], [9.077, 8.575, 23.942], [9.902, 5.741, 17.402], [8.293, 9.598, 15.787], [3.818, 5.077, 23.943], [6.26, 5.072, 23.993], [3.856, 3.33, 21.983], [6.511, 8.427, 18.802], [5.115, 6.823, 23.568], [10.42, 9.507, 15.505], [2.45, 5.074, 22.466], [4.083, 3.206, 19.835], [9.321, 3.53, 19.942], [3.877, 6.898, 19.772], [6.581, 3.324, 22.179], [10.368, 6.823, 23.564], [5.315, 9.729, 15.238], [5.18, 8.647, 20.322], [7.964, 1.686, 20.307], [2.62, 10.458, 18.309], [9.107, 3.322, 21.985], [1.304, 8.788, 18.356], [1.334, 1.622, 18.568], [7.698, 5.074, 22.468], [4.028, 10.263, 19.864], [9.11, 10.322, 21.984], [1.012, 5.074, 23.99], [7.342, 0.676, 10.517], [9.168, 10.325, 19.772], [1.011, 1.572, 23.996], [6.267, 8.575, 23.994], [6.584, 10.322, 22.176], [5.11, 3.324, 23.566], [5.498, 5.093, 13.584], [7.891, 5.104, 15.861], [6.586, 6.825, 22.182], [5.118, 10.322, 23.567], [1.334, 10.324, 22.18], [3.861, 10.32, 21.985], [10.45, 1.777, 19.948], [9.111, 6.825, 21.982], [7.962, 5.096, 20.378], [2.453, 8.575, 22.468], [2.447, 1.574, 22.469], [2.665, 1.561, 20.33], [5.484, 6.716, 18.739], [1.337, 6.825, 22.174], [1.861, 9.353, 16.187], [10.361, 3.322, 23.568], [0.504, 2.983, 17.215], [7.703, 8.574, 22.469], [1.018, 8.572, 23.991], [2.577, 8.563, 20.134], [10.342, 0.774, 14.692], [1.604, 5.918, 12.906], [6.91, 0.159, 15.277], [1.985, 6.505, 15.559], [8.29, 7.268, 18.124], [2.505, 6.262, 16.82], [3.361, 3.347, 16.241], [5.548, 6.814, 15.948], [10.479, 8.578, 13.83], [2.568, 7.195, 17.872], [6.59, 1.397, 16.577], [3.031, 2.773, 18.14], [7.916, 8.514, 20.368], [9.597, 4.066, 16.462], [10.375, 8.451, 19.724], [6.918, 10.014, 11.675], [4.948, 9.598, 17.973], [2.575, 4.082, 14.673], [9.242, 1.986, 13.677], [9.415, 7.021, 17.375], [5.731, 3.571, 18.882], [5.342, 0.214, 12.666], [4.261, 6.597, 11.666], [8.764, 2.775, 15.259], [10.28, 7.998, 16.973], [6.12, 5.282, 15.391]]}, "structure_after_r2SCAN": {"cell_angstrom": [10.5, 10.5, 29.0], "elements": "Si O Si O O O O O O Si O O Si O O O Si O O O Si O O O Si O O O O O Si O Si Si Si Si Si Si O O O O O Si Si O O O Si O O Si O Si Si O O Si O Si O O O O Si O O O O O Si O O Hf O O O O O O O O Hf Hf O Hf O O Hf O O O O O O O O O Hf Hf Hf Hf Hf Hf Hf O Hf O O O O O Hf Hf Hf Hf O O O Hf O O O Hf O O O Hf O O O O O Hf Hf O O O O Hf O Hf O O O O Nb O O B Nb O O O O O O Nb O Nb O O Nb B O O O O O Nb", "tags": "00101001100001000111111100000101000011100011011011010110011001000110111021122122111211212121211222121211122111121121221122221122221212211212122111111111111111111111111111", "positions_angstrom": [[4.132, 8.754, 5.706], [2.688, 8.373, 5.004], [9.991, 9.086, 11.912], [7.721, 10.191, 6.068], [6.681, 6.312, 11.634], [3.812, 10.216, 6.314], [1.936, 1.716, 5.825], [3.579, 3.456, 9.432], [3.323, 9.223, 11.798], [5.612, 3.394, 6.418], [0.353, 2.418, 7.914], [10.269, 0.332, 6.421], [8.254, 7.881, 8.242], [9.462, 2.773, 10.093], [8.756, 3.938, 7.677], [3.432, 5.638, 8.124], [9.342, 2.672, 8.508], [1.636, 1.905, 10.39], [-0.385, 5.032, 14.864], [5.204, 4.245, 11.001], [4.192, 8.177, 10.9], [5.744, 5.743, 9.136], [8.374, 3.54, 12.38], [1.654, 6.225, 9.954], [0.407, 1.832, 6.376], [3.043, 1.366, 8.094], [9.001, 9.326, 8.224], [4.945, 4.82, 5.995], [0.233, 7.231, 5.326], [0.042, 7.788, 11.14], [9.237, 6.753, 5.764], [3.504, 7.974, 9.452], [8.638, 3.799, 6.05], [2.546, 6.866, 8.749], [3.883, 5.871, 6.57], [1.753, 7.31, 5.852], [0.678, 6.312, 11.262], [5.273, 5.566, 11.958], [4.01, 0.991, 10.526], [9.83, 2.774, 5.549], [2.514, 5.866, 5.674], [5.71, 3.415, 8.022], [0.152, 2.291, 12.604], [1.141, 1.298, 11.813], [7.04, 8.724, 5.848], [2.529, 5.181, 16.924], [0.395, 10.381, 11.574], [8.46, 1.379, 8.03], [5.022, 4.224, 9.322], [8.473, 9.433, 11.467], [4.424, 7.41, 6.594], [7.048, 6.035, 10.081], [5.634, 8.903, 5.044], [1.076, 5.515, 14.302], [8.97, 4.032, 10.977], [9.16, 6.843, 7.387], [8.917, 5.226, 5.337], [3.055, 1.943, 9.591], [7.944, 7.296, 9.672], [3.354, 1.25, 6.526], [6.888, 8.104, 7.37], [10.112, 5.136, 11.117], [7.098, 3.296, 5.753], [4.581, 2.198, 6.014], [8.854, 0.055, 7.18], [2.505, 1.015, 12.7], [7.528, 0.891, 13.191], [1.863, 7.658, 7.471], [7.84, 4.654, 10.03], [5.645, 8.91, 10.782], [3.754, 0.283, 11.971], [8.114, 7.74, 5.102], [8.368, 1.677, 23.636], [6.169, 2.025, 18.2], [-0.658, 5.15, 19.836], [5.559, 1.674, 23.686], [8.369, 5.179, 23.633], [6.939, 10.435, 18.22], [0.629, 3.425, 21.874], [3.124, 8.675, 23.637], [2.563, 5.15, 19.94], [2.808, 1.559, 15.704], [2.998, 10.166, 16.151], [9.663, 10.424, 23.262], [-0.614, 10.583, 17.89], [8.588, 6.681, 19.645], [3.119, 1.682, 23.632], [4.564, 1.408, 19.406], [6.996, 1.676, 22.163], [7.789, 3.338, 17.787], [3.16, 6.924, 21.677], [4.623, 3.812, 15.843], [8.374, 8.677, 23.636], [9.236, 5.925, 17.47], [7.553, 9.642, 15.223], [3.116, 5.179, 23.637], [5.558, 5.175, 23.687], [3.154, 3.432, 21.677], [5.815, 8.539, 18.496], [4.413, 6.926, 23.263], [9.709, 9.557, 15.209], [1.747, 5.177, 22.161], [3.433, 3.309, 19.538], [8.642, 3.59, 19.659], [3.215, 7.006, 19.491], [5.879, 3.426, 21.873], [9.666, 6.926, 23.258], [4.579, 9.758, 14.968], [4.493, 8.756, 20.032], [7.249, 1.791, 19.969], [1.931, 10.56, 18.025], [8.405, 3.424, 21.679], [0.625, 8.88, 18.08], [0.657, 1.71, 18.344], [6.996, 5.176, 22.162], [3.347, 10.366, 19.569], [8.408, 10.424, 21.679], [0.309, 5.176, 23.684], [6.927, 1.05, 10.263], [8.459, 10.394, 19.472], [0.308, 1.675, 23.69], [5.565, 8.677, 23.688], [5.882, 10.425, 21.87], [4.408, 3.426, 23.26], [5.262, 5.138, 13.496], [7.392, 5.387, 15.762], [5.884, 6.927, 21.876], [4.416, 10.424, 23.261], [0.632, 10.426, 21.874], [3.158, 10.422, 21.68], [9.765, 1.847, 19.713], [8.408, 6.927, 21.676], [7.271, 5.184, 20.05], [1.751, 8.677, 22.163], [1.745, 1.676, 22.163], [1.987, 1.664, 20.036], [4.825, 6.801, 18.47], [0.635, 6.928, 21.868], [1.148, 9.418, 15.943], [9.659, 3.424, 23.263], [-0.177, 3.198, 17.143], [7.0, 8.676, 22.164], [0.315, 8.674, 23.686], [1.881, 8.688, 19.863], [9.903, 0.933, 14.736], [1.242, 6.08, 12.79], [6.148, 0.222, 14.754], [1.574, 6.672, 15.358], [7.539, 7.448, 17.804], [2.034, 6.39, 16.621], [2.844, 3.447, 16.043], [4.933, 6.972, 15.728], [9.979, 8.75, 13.494], [1.978, 7.319, 17.663], [5.999, 1.42, 16.114], [2.347, 2.882, 17.875], [7.219, 8.64, 20.06], [9.015, 4.281, 16.301], [9.675, 8.505, 19.408], [6.806, 10.339, 11.437], [4.244, 9.689, 17.685], [2.022, 4.181, 14.5], [8.955, 2.111, 13.565], [8.692, 7.163, 17.149], [5.054, 3.655, 18.535], [5.21, 0.383, 12.735], [4.168, 6.724, 11.648], [8.305, 3.007, 15.049], [9.567, 8.08, 16.651], [5.599, 5.432, 15.333]]}, "run_times": ["melt and quench of 2 cells with the learned potential PET-MAD, 64 runs (170 atoms): 2,084 to 5,626 s each on 4 vCPUs (AMD EPYC, Intel Xeon).", "r²SCAN relaxation, 126 runs (170 atoms): 123 to 1,141 s each on 16 vCPUs (AMD EPYC, Intel Xeon).", "HSE06 single point, 4 runs (170 atoms): 560 to 1,243 s each on 16 vCPUs (Intel Xeon)."]}